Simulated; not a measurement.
{"formula": "Ti6CuBi2", "space_group": "P-62m", "property": "magnetic ordering temperature, exchange couplings and magnons", "method": {"name": "r²SCAN linear response, with a classical Monte Carlo", "program": "The DFT code and UppASD 6.0.2"}, "notes": ["The spins are turned slightly, with all the electrons free to relax, and the energy is mapped on E = −Σ J e·e over pairs of unit vectors, so a positive J favours parallel spins.", "The response is on a k-mesh of 256 points, with 192 empty bands and a smearing of 0.1 eV.", "The model leaves out anisotropy, which can hold a collinear order against a small gain.", "The Curie–Weiss temperature is much rougher than an ordering temperature, and can have the wrong sign where couplings compete.", "A coupling's neighbours are the number of such pairs that an atom of its first site has, on average.", "An element's sites are numbered as they come in the structure.", "The values leave out spin–orbit coupling.", "The remaining notes are on the crystal's structure and ground state.", "r²SCAN can give a metal moments that are too large, or that the real one lacks, and can choose the wrong order."], "caution": "Some of these results are doubtful; see the notes after them.", "structure": {"cell": {"a": 7.303, "c": 3.633}, "sites": [["Ti", "3f", 0.3813, 0, 0], ["Ti", "3g", 0.769, 0, 0.5], ["Cu", "1a", 0, 0, 0], ["Bi", "2d", "1/3", "2/3", 0.5]], "relaxed_in": "r²SCAN", "starting_structure": "a calculated one from the Alexandria database"}, "values": {"neel_temperature_K": null, "mean_field_temperature_K": null, "curie_weiss_temperature_K": -146, "model_keeps_the_order": false, "magnon_bandwidth_meV": null, "mean_spins_with_what_they_induce_μB": {"Ti1": 0.69}, "chief_couplings": [{"pair": "Ti1–Ti1", "distance_Å": 3.63, "neighbours": 1.33, "spins": "opposed", "J_meV": -16.2}, {"pair": "Ti1–Ti1", "distance_Å": 3.63, "neighbours": 0.667, "spins": "opposed", "J_meV": -4.7}, {"pair": "Ti1–Ti1", "distance_Å": 3.95, "neighbours": 1.33, "spins": "opposed", "J_meV": -10.4}, {"pair": "Ti1–Ti1", "distance_Å": 3.95, "neighbours": 2.67, "spins": "half opposed", "J_meV": -6.4}, {"pair": "Ti1–Ti1", "distance_Å": 4.82, "neighbours": 0.667, "spins": "parallel", "J_meV": 8.5}, {"pair": "Ti1–Ti1", "distance_Å": 4.82, "neighbours": 1.33, "spins": "parallel", "J_meV": 5.7}, {"pair": "Ti1–Ti1", "distance_Å": 6.04, "neighbours": 4, "spins": "opposed", "J_meV": 2.1}, {"pair": "Ti1–Ti1", "distance_Å": 7.27, "neighbours": 1.33, "spins": "parallel", "J_meV": -5.2}, {"pair": "Ti1–Ti1", "distance_Å": 7.27, "neighbours": 0.667, "spins": "parallel", "J_meV": -1.9}, {"pair": "Ti1–Ti1", "distance_Å": 7.3, "neighbours": 6, "spins": "67% opposed", "J_meV": {"from": -1.2, "to": 0.7}}]}, "ground_state": {"method": "r²SCAN", "program": "dft", "energy_above_hull_meV_per_atom": 39, "magnetic_order": "antiferromagnetic"}, "notes_on_the_results": {"notes": ["With all its spins parallel, the crystal lies 7.7 meV per spin above this order in r²SCAN, which is far less than in the model. So its spins don't follow the model, and none of these values can be relied on.", "In this calculation it is a metal.", "All of one atom's couplings add up to: Ti1 +37.6 meV. In such a sum each counts as positive where it favours this order. The model fades them out between 7 and 14 Å, and each sum is of the faded ones, though the chief couplings are given whole. Pairs that the crystal's symmetry relates have different couplings in this order, which no Heisenberg model on a rigid lattice would give. One cause may be that the order strains the cell, so that the pairs' lengths differ from those listed by up to 0.02 Å. The couplings are therefore averaged, and then add up to: Ti1 +34.7 meV. In the model, parallel spins lie 36 meV per spin above this order, with the structure held.", "Cooled in UppASD, the model ends in a spiral or canted state, 2.0 meV per spin below this order. That gain is 10.5% of the cooled state's energy. In that state the Ti1–Ti1 pairs at 3.95 Å that are parallel in this order have a mean cosine of −0.50, and the Ti1–Ti1 pairs at 3.95 Å that are opposed in this order have a mean cosine of −0.50. That is for the averaged couplings. With those that were calculated, a small turn lowers this order's energy.", "In a classical Monte Carlo (UppASD) the cooled state orders at 51 K, against 150 K in mean field. Since that state isn't the collinear order that was calculated, neither of its temperatures is given as a value. Couplings from small turns may not hold so far from the calculated order, so they suggest only that turning some spins would lower it. Moments this small change their size as they turn, which the model leaves out, so the temperatures may be wrong by a factor of two or more.", "The remaining notes are on the crystal's structure and ground state.", "In its magnetic order, a distortion strains the crystal by up to 0.3% and shifts atoms by up to 0.01 Å, which is averaged out in the structure that is given."]}, "run_times": {"this_property": ["r²SCAN single point (18 atoms, 48 k-points, spin-polarised, light settings): 35 s on 4 vCPUs (AMD EPYC).", "r²SCAN single point with exchange couplings (18 atoms, 256 k-points, spin-polarised): 96 min on 16 vCPUs (AMD EPYC).", "UppASD, classical Heisenberg Monte Carlo temperature scan with the model's ground state (6 spins and 630 couplings per cell, supercells of some thousands of spins): 2.0 min on 16 vCPUs (AMD EPYC).", "Together these used 26 vCPU-hours."]}}